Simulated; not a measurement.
{"formula": "CsLuS2", "space_group": "P6_3/mmc", "property": "spin–orbit splittings at the band edges", "method": {"name": "r²SCAN with spin–orbit coupling", "program": "dft", "known_error": "In our tests on 11 semiconductors with no atom heavier than tellurium, r²SCAN's split-off energies were typically 5% under the measured ones (in Carrier and Wei, arXiv:cond-mat/0403409), while its gaps are usually too narrow, and its spin splittings have had only one test against measurement (Sakano et al., arXiv:1205.3005)."}, "notes": ["The bands, and so the gap, were made self-consistent with spin–orbit coupling, with no atom moved.", "The crystal has an inversion, which with time reversal keeps every level twofold, so no band's spins are split.", "The remaining notes are on the crystal's structure and ground state.", "The gap in r²SCAN+rVV10 is typically 20 to 30% too narrow, by our tests."], "values": {"r²SCAN_gap_without_the_coupling_eV": 2.46, "r²SCAN_gap_with_the_coupling_eV": 2.41, "valence_top_at": "Γ", "conduction_bottom_at": "M", "valence_spin_splitting_meV": 0, "valence_spin_splitting_coefficient_α_eV_Å": 0, "conduction_spin_splitting_meV": 0, "conduction_spin_splitting_coefficient_α_eV_Å": 0}, "structure": {"cell": {"a": 3.97, "c": 15.961}, "sites": [["Cs", "2c", "1/3", "2/3", 0.25], ["Lu", "2a", 0, 0, 0], ["S", "4f", "1/3", "2/3", 0.5902]], "relaxed_in": "r²SCAN+rVV10", "starting_structure": "a calculated one from the Materials Project"}, "ground_state": {"method": "r²SCAN+rVV10", "program": "dft", "energy_above_hull_meV_per_atom": 0, "magnetic_order": "none"}, "notes_on_the_results": {"notes": ["Without the coupling, neither edge is a threefold level that lies clear of the other bands, so no split-off energy is given."]}, "run_times": {"this_property": ["r²SCAN single point, 2 runs (8 atoms): 8 s (72 k-points) and 9 s (300 k-points) on 4 vCPUs (AMD EPYC).", "r²SCAN single point with band energies, 3 runs (8 atoms, 72 k-points): from 7 s (bands at 10 k-points) to 13 s (bands at 56 k-points) on 4 vCPUs (AMD EPYC), summing to 28 s.", "r²SCAN+SOC single point with band energies (8 atoms, 72 k-points, with a search for the band edges over many further k-points): 9 s on 16 vCPUs (AMD EPYC).", "Together these used 5.4 vCPU-minutes."]}}